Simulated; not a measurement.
{"formula": "Ba2BiTaO6", "space_group": "C2/m", "property": "point defect", "of": {"defect": "Ba vacancy"}, "method": {"name": "HSE06 supercell at one k-point, with the atoms held where r²SCAN left them after a search in PBEsol, and corrected for its size", "program": "VASP 6.6.1, with our DFT code for the band gap and the permittivities, and pydefect 0.10.1 for the correction", "known_error": "This sort of defect wasn't checked systematically, but donors' levels deeper than 0.1 eV were 0.3 eV from measured ones on average, and anion vacancies' 0.5 eV."}, "notes": ["Charges from +2 to −2 were calculated, in a supercell of 60 atoms whose images lie 10.5 Å apart. There, at one mean-value k-point, away from Γ, VASP relaxed 39 defect structures with PBEsol, and then, with r²SCAN, the best at each charge that the defect held. A relaxation stops, often at its first step in the second functional, once it is predicted to gain under 4 meV more in the first or 8 meV in the second, and that gain is counted. One that runs out of steps may have up to 50 meV left. The size correction (after Kumagai and Oba) uses a static permittivity of 86 to 122 by axis.", "In such a compound of Bi and Ta, HSE06's gap may be too wide as well as too narrow, and the levels' depths err with it.", "The remaining notes are on the crystal's structure and ground state.", "With spin–orbit coupling a gap in r²SCAN is usually too narrow, so it needn't be nearer the real one than the gap without."], "caution": "Some of these results are doubtful; see the notes after them.", "structure": {"cell": {"a": 10.462, "b": 6.046, "c": 6.11, "beta": 125.29}, "sites": [["Ba", "4i", 0.2488, 0, 0.7442], ["Bi", "2a", 0, 0, 0], ["Ta", "2d", 0, 0.5, 0.5], ["O", "4i", 0.2712, 0, 0.2073], ["O", "8j", 0.0347, 0.2678, 0.3073]], "relaxed_in": "r²SCAN", "starting_structure": "a calculated one from the Materials Project"}, "values": {"host_band_gap_eV": 3.53, "stable_charges": null, "transition_levels": [{"charges": "+2/0", "above_valence_band_eV": null, "below_conduction_band_eV": null}, {"charges": "0/-2", "above_valence_band_eV": null, "below_conduction_band_eV": null}]}, "ground_state": {"method": "r²SCAN", "program": "our DFT code", "energy_above_hull_meV_per_atom": 10, "magnetic_order": "none"}, "notes_on_the_results": {"notes": ["The perfect crystal gains by a distortion that a defect or a carrier set off in another calculation, so it is probably unstable at 0 K, and these numbers are for the undistorted form.", "VASP then ran HSE06 on four of the defect's structures and on the perfect cell, with the atoms held. Those are the states that were stable in r²SCAN or might become so, and the hybrid hasn't tested any other charge. The valence-band top is the perfect cell's highest level, moved by r²SCAN's step from its k-point to the true top, and the gap of 3.5 eV is HSE06's by our DFT code. These values leave out spin–orbit coupling, which narrows the ground state's gap by 0.59 eV.", "As the Fermi level rises through the gap, the defect's charge seems to go from +2 to 0, then −2. (+2/0) isn't settled, and came out 0.57 eV above the valence-band top and 2.96 eV below the conduction-band bottom. It takes more than one electron at once (negative U), and there the charge +1 lies 0.33 eV higher. (0/−2) isn't settled: at a charge of −1, the search for a trapped hole found only one that has at most a quarter of its orbital on any one atom, and whose depth this method can't give. Whatever that state's energy, the charges 0 and −2 cross 0.59 eV above the valence-band top and 2.94 eV below the conduction-band bottom. The charge of 0 may not be stable at all, since the state at a charge of −1 may lie lower.", "Counting from the valence-band top, the study from r²SCAN's energies, in the same gap, has (+2/0) at 0.65 eV; (0/−2) unsettled at 0.66 eV. Not all of that study's levels are settled.", "At a charge of −2, its 9 nearest O (at first 2.70 to 3.23 Å away) move by 0.1 to 0.3 Å outwards. At a charge of 0, its 9 nearest O (at first 2.70 to 3.23 Å away) move by 0.1 to 0.5 Å outwards. At a charge of +2, its 9 nearest O (at first 2.70 to 3.23 Å away) move by up to 0.6 Å outwards.", "At a charge of +2 and 0 at least one starting structure didn't settle, or rearranged the whole cell, and is left out. At a charge of 0 or above, the vacancy's holes can bond the anions around it in many ways. So further starting structures brought those anions together, or moved one towards the empty site. The most promising new structures, if any, were also relaxed in r²SCAN, and count where it finds them clearly lower. A still lower one isn't ruled out.", "The study in r²SCAN has these doubts, which the hybrid hasn't tested. With the Fermi level at the conduction-band bottom, Bi on Ba's site and a distant vacancy of Bi together cost 4.8 eV less, so there this vacancy may turn into such a pair.", "The remaining notes are on the crystal's structure and ground state.", "Without spin–orbit coupling, a wide gap in r²SCAN of an oxide of Bi is typically within about 10% of the measured edge of absorption."]}, "run_times": {"this_property": ["Our DFT code, r²SCAN single point (10 atoms, 4×4×4 k-mesh): 7 s on 4 vCPUs (AMD EPYC).", "Our DFT code, HSE06 single point with band energies (10 atoms, 4×4×4 k-mesh, bands at 1 k-point): 62 s on 16 vCPUs (AMD EPYC).", "Our DFT code, r²SCAN single point with band energies (10 atoms, 5×5×5 k-mesh, bands at 4 k-points): 13 s on 4 vCPUs (AMD EPYC).", "Our DFT code, r²SCAN DFPT Γ-point phonons, permittivity and Born charges with their ground state (10 atoms, 105 k-points, further k-points of its own for the field's response): 30 s on 16 vCPUs (AMD EPYC).", "Our DFT code, r²SCAN DFPT Γ-point phonons with their ground state (10 atoms, 7×7×7 k-mesh): 33 s on 16 vCPUs (AMD EPYC).", "pydefect, finite-size charge corrections, 38 runs: 2 to 5 s each on 4 vCPUs, summing to 95 s.", "Its runs, timed or not, include those on the perfect crystal, and the semilocal search for the defect's structures."]}}